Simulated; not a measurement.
{"formula": "Rb3DyTm2Te6", "space_group": "C2/m", "property": "effective masses", "method": {"name": "r²SCAN+rVV10 without spin–orbit coupling or phonons, as the bare bands' conductivity masses, averaged over each edge's carriers at 300 K", "program": "Our DFT code and BoltzTraP2 26.3.1", "known_error": "We have no test with 4f electrons in the core, and in our tests against HSE06 with spin–orbit coupling, r²SCAN's mean masses were 8% off for the electrons of 12 semiconductors and 13% off for the holes of nine, which were mostly too light."}, "notes": ["A carrier's mass is the harmonic mean over directions.", "The distance to the next band is the least at one k-point, among the states within 0.1 eV of the edge.", "Spin–orbit coupling on its heavy atoms can change the masses markedly.", "Real 4f levels, which are left out, can lie within the gap, and then take the place of a band edge.", "Spin–orbit coupling splits a degenerate valence top, and can make the holes' density-of-states mass lighter.", "Coordinates of k are in the reciprocal axes of the conventional cell.", "The remaining notes are on the crystal's structure and ground state.", "Dy and Tm are calculated as trivalent, with their 4f electrons held in the core, so those moments and levels are left out. Their PAW files are pslibrary's, regenerated with an added f projector that was set by agreement with VASP.", "Tm's empty 4f level may really lie below the conduction band, and narrow the gap.", "The ground state leaves out spin–orbit coupling, which may narrow its gap.", "The gap in r²SCAN+rVV10 is typically 20 to 30% too narrow, by our tests."], "structure": {"cell": {"a": 7.698, "b": 13.333, "c": 8.81, "beta": 106.93}, "sites": [["Rb", "2a", 0, 0, 0], ["Rb", "4g", 0, 0.3344, 0], ["Dy", "2d", 0, 0.5, 0.5], ["Tm", "4h", 0, 0.1668, 0.5], ["Te", "4i", 0.2302, 0, 0.6995], ["Te", "8j", 0.2348, 0.3319, 0.7]], "relaxed_in": "r²SCAN+rVV10", "starting_structure": "a calculated one from the Alexandria database"}, "values": {"electron_mass_mₑ": 0.47, "electron_masses_by_direction_mₑ": {"along a": 0.41, "along b": 0.41, "normal to the ab plane": 0.71}, "electron_density_of_states_mass_mₑ": 1.3, "effective_density_of_conduction_states_at_300_K_per_cm3": 3.8e+19, "conduction_bottom_at": "zone-boundary point k = (0, 1, 0)", "distance_to_the_next_conduction_band_eV": 0.29, "hole_mass_mₑ": 0.51, "hole_masses_by_direction_mₑ": {"along a": 0.37, "along b": 0.37, "normal to the ab plane": 2.6}, "hole_density_of_states_mass_mₑ": 1.1, "effective_density_of_valence_states_at_300_K_per_cm3": 2.7e+19, "valence_top_at": "Γ", "distance_to_the_next_valence_band_eV": 0.0}, "ground_state": {"method": "r²SCAN+rVV10", "program": "our DFT code", "energy_above_hull_meV_per_atom": 0, "magnetic_order_without_4f_moments": "none"}, "notes_on_the_results": {"notes": ["Two bands meet at the valence top, to within 5 meV."]}, "run_times": {"this_property": ["Our DFT code, r²SCAN+rVV10 single point with band energies, 6 runs (12 atoms, 3×3×3 k-mesh): from 17 s (bands at 52 k-points) to 44 s (bands at 295 k-points) on 16 vCPUs (Intel Xeon), summing to 2.7 min.", "BoltzTraP2, band interpolation and Boltzmann transport (12 atoms, 6 bands, 662 irreducible k-points): 28 s on 4 vCPUs (AMD EPYC).", "Together these used 45 vCPU-minutes."]}}